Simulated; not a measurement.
{"series": "the step X• + HF → X–F + H (X is the site's own atom), at the dangling bonds in a stack of SiO₂ on the polar faces of 4H-SiC", "what_changes": "the site", "about": "These values are gathered from the members' own records, and the series may have further members that aren't given here. A pair of members is compared in the methods that have both. The methods disagree on it if two put it in opposite orders, each by more than any stated margin, and it's otherwise too close to tell if one is within that margin. Signs are counted likewise. A percentage is null where the mean size is within the margin. Agreement between methods doesn't show that they're right.", "quantities": [{"quantity": "the barrier from the start, in eV", "methods_and_checks": ["Plane-wave PAW DFT, with waves that fade out about a cutoff of 510 eV and end at 561, the one k-point (¼, ¼, ¼) and 0.01 eV of Gaussian smearing. A learned potential proposed each route, and r²SCAN and HSE06 each relaxed its ends and its elastic band, unless a member's note says otherwise. The other hybrids are single points on HSE06's path, and the other functionals on r²SCAN's. Each member has its own lowest route, so the partner atoms can differ, as well as what the series changes. A route has a start and an end. Each is this route's own local minimum, with the reactants or the products side by side, and their lowest form can lie well under it. A site alone was relaxed once from the clean stack's structure, with no search for lower forms. Against 10 measured activation energies of H₂'s reaction with dangling bonds and of the H's loss, with zero-point terms, HSE06 was 0.35 eV off on average (16% of their size). That missed our marks, but beat predicting no change between like cases. The others' mean misses were: HISS 0.36 eV (17%), r²SCAN 0.39 eV (18%). At the Si and Ge of a channel, its barriers counted from H₂ in the gas were on average 0.33 eV too low (21%), and its energies to free an H atom 0.48 eV too high (18%). Some of the measured barriers count from H₂ dissolved in the oxide, which could move that first error by 0.1 eV (6%) either way. Those are all in Si, SiGe, SiC or SiO₂, and no other material's, passivant's or step's energy was checked."], "members": [{"member": "a dangling bond on C, backed by three Si (a C adatom over a second-layer C), at H182, 0.5 Å into the amorphous SiO₂ from interface 1, the Si face, (0001), of 4H-SiC under SiO₂", "note": "In HSE06 and r²SCAN the H that is given off ends bonded to Si178, and not as a free atom. In HSE06 and r²SCAN the program warned that an end may lie above its minimum, which would make the barrier from it too low. In HSE06 the path from the end has to climb at least 2.69 eV out of a well past the top, which is more than its barrier. So no rate is given that way. In HSE06 the path passes a well of at least 2.69 eV, so it is more than one step, and only one of its tops was climbed. In HSE06 the path dips at least 2.68 eV under its start on that side of the top, so the barrier from that dip is higher. In r²SCAN the path from the end has to climb at least 2.97 eV out of a well past the top, which is more than its barrier. So no rate is given that way. In r²SCAN the path passes a well of at least 2.97 eV, so it is more than one step, and only one of its tops was climbed. In r²SCAN the path dips at least 2.97 eV under its start on that side of the top, so the barrier from that dip is higher."}, {"member": "a dangling bond on C, backed by three Si, at H184, 0.8 Å into the 4H-SiC from interface 2, the C face, (000-1), of 4H-SiC under SiO₂", "HSE06": 3.4, "HISS": 3.62, "LC-ωPBE": 3.59, "r²SCAN": 3.18, "r²SCAN+rVV10": 3.12, "RPBE": 3.35}, {"member": "a dangling bond on C, backed by three Si, at H185, 0.8 Å into the 4H-SiC from interface 2, the C face, (000-1), of 4H-SiC under SiO₂", "HSE06": 2.65, "HISS": 2.89, "LC-ωPBE": 2.85, "r²SCAN": 2.51, "r²SCAN+rVV10": 2.48, "RPBE": 2.34}, {"member": "a dangling bond on C, backed by three Si, at H187, 0.8 Å into the 4H-SiC from interface 2, the C face, (000-1), of 4H-SiC under SiO₂", "HSE06": 2.86, "HISS": 3.12, "LC-ωPBE": 3.07, "r²SCAN": 2.71, "r²SCAN+rVV10": 2.67, "RPBE": 2.56}, {"member": "a dangling bond on Si, backed by three C, at H183, 0.8 Å into the 4H-SiC from interface 1, the Si face, (0001), of 4H-SiC under SiO₂", "note": "In HSE06 and r²SCAN the H that is given off ends bonded to Si178, and not as a free atom. In HSE06 the path passes a well of at least 0.22 eV, so it is more than one step, and only one of its tops was climbed. In r²SCAN the path passes a well of at least 0.45 eV, so it is more than one step, and only one of its tops was climbed.", "HSE06": 1.3, "HISS": 1.38, "LC-ωPBE": 1.4, "r²SCAN": 1.16, "r²SCAN+rVV10": 1.13, "RPBE": 1.39}, {"member": "a dangling bond on Si, backed by three O, at H189, 4.6 Å into the amorphous SiO₂ from interface 1, the Si face, (0001), of 4H-SiC under SiO₂", "note": "In HSE06 and r²SCAN the H that is given off ends bonded to Si176, and not as a free atom. In HSE06 and r²SCAN the program warned that an end may lie above its minimum, which would make the barrier from it too low. In HSE06 the path passes a well of at least 0.32 eV, so it is more than one step, and only one of its tops was climbed. In r²SCAN the path passes a well of at least 0.21 eV, so it is more than one step, and only one of its tops was climbed. In r²SCAN another route's start, with the reactants placed otherwise, lies 0.06 eV under this one's, so the barrier from there is that much higher.", "HSE06": 0.93, "HISS": 1.02, "LC-ωPBE": 0.93, "r²SCAN": 0.82, "r²SCAN+rVV10": 0.83, "RPBE": 0.85}]}, {"quantity": "the reverse barrier, in eV", "methods_and_checks": ["Plane-wave PAW DFT, with waves that fade out about a cutoff of 510 eV and end at 561, the one k-point (¼, ¼, ¼) and 0.01 eV of Gaussian smearing. A learned potential proposed each route, and r²SCAN and HSE06 each relaxed its ends and its elastic band, unless a member's note says otherwise. The other hybrids are single points on HSE06's path, and the other functionals on r²SCAN's. Each member has its own lowest route, so the partner atoms can differ, as well as what the series changes. A route has a start and an end. Each is this route's own local minimum, with the reactants or the products side by side, and their lowest form can lie well under it. A site alone was relaxed once from the clean stack's structure, with no search for lower forms. Against 10 measured activation energies of H₂'s reaction with dangling bonds and of the H's loss, with zero-point terms, HSE06 was 0.35 eV off on average (16% of their size). That missed our marks, but beat predicting no change between like cases. The others' mean misses were: HISS 0.36 eV (17%), r²SCAN 0.39 eV (18%). At the Si and Ge of a channel, its barriers counted from H₂ in the gas were on average 0.33 eV too low (21%), and its energies to free an H atom 0.48 eV too high (18%). Some of the measured barriers count from H₂ dissolved in the oxide, which could move that first error by 0.1 eV (6%) either way. Those are all in Si, SiGe, SiC or SiO₂, and no other material's, passivant's or step's energy was checked."], "members": [{"member": "a dangling bond on C, backed by three Si (a C adatom over a second-layer C), at H182, 0.5 Å into the amorphous SiO₂ from interface 1, the Si face, (0001), of 4H-SiC under SiO₂", "note": "In HSE06 and r²SCAN the H that is given off ends bonded to Si178, and not as a free atom. In HSE06 and r²SCAN the program warned that an end may lie above its minimum, which would make the barrier from it too low. In HSE06 the path from the end has to climb at least 2.69 eV out of a well past the top, which is more than its barrier. So no rate is given that way. In HSE06 the path passes a well of at least 2.69 eV, so it is more than one step, and only one of its tops was climbed. In HSE06 the path dips at least 2.68 eV under its start on that side of the top, so the barrier from that dip is higher. In r²SCAN the path from the end has to climb at least 2.97 eV out of a well past the top, which is more than its barrier. So no rate is given that way. In r²SCAN the path passes a well of at least 2.97 eV, so it is more than one step, and only one of its tops was climbed. In r²SCAN the path dips at least 2.97 eV under its start on that side of the top, so the barrier from that dip is higher.", "HSE06": 1.99, "HISS": 2.32, "LC-ωPBE": 2.38, "r²SCAN": 1.93, "r²SCAN+rVV10": 1.91}, {"member": "a dangling bond on C, backed by three Si, at H184, 0.8 Å into the 4H-SiC from interface 2, the C face, (000-1), of 4H-SiC under SiO₂", "HSE06": 0.83, "HISS": 1.0, "LC-ωPBE": 1.09, "r²SCAN": 0.6, "r²SCAN+rVV10": 0.6, "RPBE": 0.63}, {"member": "a dangling bond on C, backed by three Si, at H185, 0.8 Å into the 4H-SiC from interface 2, the C face, (000-1), of 4H-SiC under SiO₂", "HSE06": 1.09, "HISS": 1.28, "LC-ωPBE": 1.35, "r²SCAN": 0.91, "r²SCAN+rVV10": 0.92, "RPBE": 0.92}, {"member": "a dangling bond on C, backed by three Si, at H187, 0.8 Å into the 4H-SiC from interface 2, the C face, (000-1), of 4H-SiC under SiO₂", "HSE06": 0.92, "HISS": 1.09, "LC-ωPBE": 1.19, "r²SCAN": 0.73, "r²SCAN+rVV10": 0.73, "RPBE": 0.75}, {"member": "a dangling bond on Si, backed by three C, at H183, 0.8 Å into the 4H-SiC from interface 1, the Si face, (0001), of 4H-SiC under SiO₂", "note": "In HSE06 and r²SCAN the H that is given off ends bonded to Si178, and not as a free atom. In HSE06 the path passes a well of at least 0.22 eV, so it is more than one step, and only one of its tops was climbed. In r²SCAN the path passes a well of at least 0.45 eV, so it is more than one step, and only one of its tops was climbed.", "HSE06": 2.89, "HISS": 3.29, "LC-ωPBE": 3.32, "r²SCAN": 2.94, "r²SCAN+rVV10": 2.91, "RPBE": 2.56}, {"member": "a dangling bond on Si, backed by three O, at H189, 4.6 Å into the amorphous SiO₂ from interface 1, the Si face, (0001), of 4H-SiC under SiO₂", "note": "In HSE06 and r²SCAN the H that is given off ends bonded to Si176, and not as a free atom. In HSE06 and r²SCAN the program warned that an end may lie above its minimum, which would make the barrier from it too low. In HSE06 the path passes a well of at least 0.32 eV, so it is more than one step, and only one of its tops was climbed. In r²SCAN the path passes a well of at least 0.21 eV, so it is more than one step, and only one of its tops was climbed. In r²SCAN another route's start, with the reactants placed otherwise, lies 0.06 eV under this one's, so the barrier from there is that much higher.", "HSE06": 4.05, "HISS": 4.49, "LC-ωPBE": 4.32, "r²SCAN": 4.14, "r²SCAN+rVV10": 4.13, "RPBE": 3.48}]}, {"quantity": "the reaction energy, in eV", "methods_and_checks": ["Plane-wave PAW DFT, with waves that fade out about a cutoff of 510 eV and end at 561, the one k-point (¼, ¼, ¼) and 0.01 eV of Gaussian smearing. A learned potential proposed each route, and r²SCAN and HSE06 each relaxed its ends and its elastic band, unless a member's note says otherwise. The other hybrids are single points on HSE06's path, and the other functionals on r²SCAN's. Each member has its own lowest route, so the partner atoms can differ, as well as what the series changes. A route has a start and an end. Each is this route's own local minimum, with the reactants or the products side by side, and their lowest form can lie well under it. A site alone was relaxed once from the clean stack's structure, with no search for lower forms. Against 10 measured activation energies of H₂'s reaction with dangling bonds and of the H's loss, with zero-point terms, HSE06 was 0.35 eV off on average (16% of their size). That missed our marks, but beat predicting no change between like cases. The others' mean misses were: HISS 0.36 eV (17%), r²SCAN 0.39 eV (18%). At the Si and Ge of a channel, its barriers counted from H₂ in the gas were on average 0.33 eV too low (21%), and its energies to free an H atom 0.48 eV too high (18%). Some of the measured barriers count from H₂ dissolved in the oxide, which could move that first error by 0.1 eV (6%) either way. Those are all in Si, SiGe, SiC or SiO₂, and no other material's, passivant's or step's energy was checked."], "members": [{"member": "a dangling bond on C, backed by three Si (a C adatom over a second-layer C), at H182, 0.5 Å into the amorphous SiO₂ from interface 1, the Si face, (0001), of 4H-SiC under SiO₂", "note": "In HSE06 and r²SCAN the H that is given off ends bonded to Si178, and not as a free atom. In HSE06 and r²SCAN the program warned that an end may lie above its minimum, which would make the barrier from it too low. In HSE06 the path from the end has to climb at least 2.69 eV out of a well past the top, which is more than its barrier. So no rate is given that way. In HSE06 the path passes a well of at least 2.69 eV, so it is more than one step, and only one of its tops was climbed. In HSE06 the path dips at least 2.68 eV under its start on that side of the top, so the barrier from that dip is higher. In r²SCAN the path from the end has to climb at least 2.97 eV out of a well past the top, which is more than its barrier. So no rate is given that way. In r²SCAN the path passes a well of at least 2.97 eV, so it is more than one step, and only one of its tops was climbed. In r²SCAN the path dips at least 2.97 eV under its start on that side of the top, so the barrier from that dip is higher.", "HSE06": -0.41, "HISS": -0.58, "LC-ωPBE": -0.63, "r²SCAN": -0.38, "r²SCAN+rVV10": -0.37, "RPBE": -0.11}, {"member": "a dangling bond on C, backed by three Si, at H184, 0.8 Å into the 4H-SiC from interface 2, the C face, (000-1), of 4H-SiC under SiO₂", "HSE06": 2.57, "HISS": 2.62, "LC-ωPBE": 2.5, "r²SCAN": 2.58, "r²SCAN+rVV10": 2.52, "RPBE": 2.72}, {"member": "a dangling bond on C, backed by three Si, at H185, 0.8 Å into the 4H-SiC from interface 2, the C face, (000-1), of 4H-SiC under SiO₂", "HSE06": 1.55, "HISS": 1.62, "LC-ωPBE": 1.49, "r²SCAN": 1.59, "r²SCAN+rVV10": 1.56, "RPBE": 1.42}, {"member": "a dangling bond on C, backed by three Si, at H187, 0.8 Å into the 4H-SiC from interface 2, the C face, (000-1), of 4H-SiC under SiO₂", "HSE06": 1.94, "HISS": 2.03, "LC-ωPBE": 1.88, "r²SCAN": 1.98, "r²SCAN+rVV10": 1.95, "RPBE": 1.81}, {"member": "a dangling bond on Si, backed by three C, at H183, 0.8 Å into the 4H-SiC from interface 1, the Si face, (0001), of 4H-SiC under SiO₂", "note": "In HSE06 and r²SCAN the H that is given off ends bonded to Si178, and not as a free atom. In HSE06 the path passes a well of at least 0.22 eV, so it is more than one step, and only one of its tops was climbed. In r²SCAN the path passes a well of at least 0.45 eV, so it is more than one step, and only one of its tops was climbed.", "HSE06": -1.59, "HISS": -1.9, "LC-ωPBE": -1.91, "r²SCAN": -1.79, "RPBE": -1.17}, {"member": "a dangling bond on Si, backed by three O, at H189, 4.6 Å into the amorphous SiO₂ from interface 1, the Si face, (0001), of 4H-SiC under SiO₂", "note": "In HSE06 and r²SCAN the H that is given off ends bonded to Si176, and not as a free atom. In HSE06 and r²SCAN the program warned that an end may lie above its minimum, which would make the barrier from it too low. In HSE06 the path passes a well of at least 0.32 eV, so it is more than one step, and only one of its tops was climbed. In r²SCAN the path passes a well of at least 0.21 eV, so it is more than one step, and only one of its tops was climbed. In r²SCAN another route's start, with the reactants placed otherwise, lies 0.06 eV under this one's, so the barrier from there is that much higher.", "HSE06": -3.12, "HISS": -3.47, "LC-ωPBE": -3.39, "r²SCAN": -3.32, "r²SCAN+rVV10": -3.3, "RPBE": -2.63}]}, {"quantity": "the top's height over the separated reactants, with the site neutral, any molecule in the gas and any carrier at the band edge of 4H-SiC, in eV", "methods_and_checks": ["Plane-wave PAW DFT, with waves that fade out about a cutoff of 510 eV and end at 561, the one k-point (¼, ¼, ¼) and 0.01 eV of Gaussian smearing. A learned potential proposed each route, and r²SCAN and HSE06 each relaxed its ends and its elastic band, unless a member's note says otherwise. The other hybrids are single points on HSE06's path, and the other functionals on r²SCAN's. Each member has its own lowest route, so the partner atoms can differ, as well as what the series changes. A route has a start and an end. Each is this route's own local minimum, with the reactants or the products side by side, and their lowest form can lie well under it. A site alone was relaxed once from the clean stack's structure, with no search for lower forms. Against 10 measured activation energies of H₂'s reaction with dangling bonds and of the H's loss, with zero-point terms, HSE06 was 0.35 eV off on average (16% of their size). That missed our marks, but beat predicting no change between like cases. The others' mean misses were: HISS 0.36 eV (17%), r²SCAN 0.39 eV (18%). At the Si and Ge of a channel, its barriers counted from H₂ in the gas were on average 0.33 eV too low (21%), and its energies to free an H atom 0.48 eV too high (18%). Some of the measured barriers count from H₂ dissolved in the oxide, which could move that first error by 0.1 eV (6%) either way. Those are all in Si, SiGe, SiC or SiO₂, and no other material's, passivant's or step's energy was checked."], "members": [{"member": "a dangling bond on C, backed by three Si (a C adatom over a second-layer C), at H182, 0.5 Å into the amorphous SiO₂ from interface 1, the Si face, (0001), of 4H-SiC under SiO₂", "note": "In HSE06 and r²SCAN the H that is given off ends bonded to Si178, and not as a free atom. In HSE06 and r²SCAN the program warned that an end may lie above its minimum, which would make the barrier from it too low. In HSE06 the path from the end has to climb at least 2.69 eV out of a well past the top, which is more than its barrier. So no rate is given that way. In HSE06 the path passes a well of at least 2.69 eV, so it is more than one step, and only one of its tops was climbed. In HSE06 the path dips at least 2.68 eV under its start on that side of the top, so the barrier from that dip is higher. In r²SCAN the path from the end has to climb at least 2.97 eV out of a well past the top, which is more than its barrier. So no rate is given that way. In r²SCAN the path passes a well of at least 2.97 eV, so it is more than one step, and only one of its tops was climbed. In r²SCAN the path dips at least 2.97 eV under its start on that side of the top, so the barrier from that dip is higher."}, {"member": "a dangling bond on C, backed by three Si, at H184, 0.8 Å into the 4H-SiC from interface 2, the C face, (000-1), of 4H-SiC under SiO₂", "HSE06": 3.24, "HISS": 3.42, "LC-ωPBE": 3.46, "r²SCAN": 2.88, "r²SCAN+rVV10": 2.67, "RPBE": 3.42}, {"member": "a dangling bond on C, backed by three Si, at H185, 0.8 Å into the 4H-SiC from interface 2, the C face, (000-1), of 4H-SiC under SiO₂", "HSE06": 3.37, "HISS": 3.54, "LC-ωPBE": 3.56, "r²SCAN": 3.01, "r²SCAN+rVV10": 2.8, "RPBE": 3.61}, {"member": "a dangling bond on C, backed by three Si, at H187, 0.8 Å into the 4H-SiC from interface 2, the C face, (000-1), of 4H-SiC under SiO₂", "HSE06": 3.13, "HISS": 3.3, "LC-ωPBE": 3.34, "r²SCAN": 2.78, "r²SCAN+rVV10": 2.56, "RPBE": 3.34}, {"member": "a dangling bond on Si, backed by three C, at H183, 0.8 Å into the 4H-SiC from interface 1, the Si face, (0001), of 4H-SiC under SiO₂", "note": "In HSE06 and r²SCAN the H that is given off ends bonded to Si178, and not as a free atom. In HSE06 the path passes a well of at least 0.22 eV, so it is more than one step, and only one of its tops was climbed. In r²SCAN the path passes a well of at least 0.45 eV, so it is more than one step, and only one of its tops was climbed.", "HSE06": 1.06, "HISS": 1.09, "LC-ωPBE": 1.17, "r²SCAN": 0.73, "r²SCAN+rVV10": 0.54, "RPBE": 1.46}, {"member": "a dangling bond on Si, backed by three O, at H189, 4.6 Å into the amorphous SiO₂ from interface 1, the Si face, (0001), of 4H-SiC under SiO₂", "note": "In HSE06 and r²SCAN the H that is given off ends bonded to Si176, and not as a free atom. In HSE06 and r²SCAN the program warned that an end may lie above its minimum, which would make the barrier from it too low. In HSE06 the path passes a well of at least 0.32 eV, so it is more than one step, and only one of its tops was climbed. In r²SCAN the path passes a well of at least 0.21 eV, so it is more than one step, and only one of its tops was climbed. In r²SCAN another route's start, with the reactants placed otherwise, lies 0.06 eV under this one's, so the barrier from there is that much higher.", "HSE06": 0.84, "HISS": 0.91, "LC-ωPBE": 0.87, "r²SCAN": 0.6, "r²SCAN+rVV10": 0.47, "RPBE": 0.92}]}, {"quantity": "the reaction energy between the separated reactants and products, in eV", "methods_and_checks": ["Plane-wave PAW DFT, with waves that fade out about a cutoff of 510 eV and end at 561, the one k-point (¼, ¼, ¼) and 0.01 eV of Gaussian smearing. A learned potential proposed each route, and r²SCAN and HSE06 each relaxed its ends and its elastic band, unless a member's note says otherwise. The other hybrids are single points on HSE06's path, and the other functionals on r²SCAN's. Each member has its own lowest route, so the partner atoms can differ, as well as what the series changes. A route has a start and an end. Each is this route's own local minimum, with the reactants or the products side by side, and their lowest form can lie well under it. A site alone was relaxed once from the clean stack's structure, with no search for lower forms. Against 10 measured activation energies of H₂'s reaction with dangling bonds and of the H's loss, with zero-point terms, HSE06 was 0.35 eV off on average (16% of their size). That missed our marks, but beat predicting no change between like cases. The others' mean misses were: HISS 0.36 eV (17%), r²SCAN 0.39 eV (18%). At the Si and Ge of a channel, its barriers counted from H₂ in the gas were on average 0.33 eV too low (21%), and its energies to free an H atom 0.48 eV too high (18%). Some of the measured barriers count from H₂ dissolved in the oxide, which could move that first error by 0.1 eV (6%) either way. Those are all in Si, SiGe, SiC or SiO₂, and no other material's, passivant's or step's energy was checked."], "members": [{"member": "a dangling bond on C, backed by three Si (a C adatom over a second-layer C), at H182, 0.5 Å into the amorphous SiO₂ from interface 1, the Si face, (0001), of 4H-SiC under SiO₂", "note": "In HSE06 and r²SCAN the H that is given off ends bonded to Si178, and not as a free atom. In HSE06 and r²SCAN the program warned that an end may lie above its minimum, which would make the barrier from it too low. In HSE06 the path from the end has to climb at least 2.69 eV out of a well past the top, which is more than its barrier. So no rate is given that way. In HSE06 the path passes a well of at least 2.69 eV, so it is more than one step, and only one of its tops was climbed. In HSE06 the path dips at least 2.68 eV under its start on that side of the top, so the barrier from that dip is higher. In r²SCAN the path from the end has to climb at least 2.97 eV out of a well past the top, which is more than its barrier. So no rate is given that way. In r²SCAN the path passes a well of at least 2.97 eV, so it is more than one step, and only one of its tops was climbed. In r²SCAN the path dips at least 2.97 eV under its start on that side of the top, so the barrier from that dip is higher.", "HSE06": 1.19, "HISS": 1.19, "LC-ωPBE": 1.16, "r²SCAN": 1.24, "r²SCAN+rVV10": 1.14}, {"member": "a dangling bond on C, backed by three Si, at H184, 0.8 Å into the 4H-SiC from interface 2, the C face, (000-1), of 4H-SiC under SiO₂", "HSE06": 2.37, "HISS": 2.39, "LC-ωPBE": 2.32, "r²SCAN": 2.35, "r²SCAN+rVV10": 2.22, "RPBE": 2.65}, {"member": "a dangling bond on C, backed by three Si, at H185, 0.8 Å into the 4H-SiC from interface 2, the C face, (000-1), of 4H-SiC under SiO₂", "HSE06": 2.19, "HISS": 2.19, "LC-ωPBE": 2.13, "r²SCAN": 2.16, "r²SCAN+rVV10": 2.02, "RPBE": 2.47}, {"member": "a dangling bond on C, backed by three Si, at H187, 0.8 Å into the 4H-SiC from interface 2, the C face, (000-1), of 4H-SiC under SiO₂", "HSE06": 2.13, "HISS": 2.15, "LC-ωPBE": 2.08, "r²SCAN": 2.11, "r²SCAN+rVV10": 1.98, "RPBE": 2.37}, {"member": "a dangling bond on Si, backed by three C, at H183, 0.8 Å into the 4H-SiC from interface 1, the Si face, (0001), of 4H-SiC under SiO₂", "note": "In HSE06 and r²SCAN the H that is given off ends bonded to Si178, and not as a free atom. In HSE06 the path passes a well of at least 0.22 eV, so it is more than one step, and only one of its tops was climbed. In r²SCAN the path passes a well of at least 0.45 eV, so it is more than one step, and only one of its tops was climbed.", "HSE06": 0.09, "HISS": -0.07, "LC-ωPBE": -0.06, "r²SCAN": -0.06, "r²SCAN+rVV10": -0.16, "RPBE": 0.53}, {"member": "a dangling bond on Si, backed by three O, at H189, 4.6 Å into the amorphous SiO₂ from interface 1, the Si face, (0001), of 4H-SiC under SiO₂", "note": "In HSE06 and r²SCAN the H that is given off ends bonded to Si176, and not as a free atom. In HSE06 and r²SCAN the program warned that an end may lie above its minimum, which would make the barrier from it too low. In HSE06 the path passes a well of at least 0.32 eV, so it is more than one step, and only one of its tops was climbed. In r²SCAN the path passes a well of at least 0.21 eV, so it is more than one step, and only one of its tops was climbed. In r²SCAN another route's start, with the reactants placed otherwise, lies 0.06 eV under this one's, so the barrier from there is that much higher.", "HSE06": -0.95, "HISS": -1.09, "LC-ωPBE": -1.01, "r²SCAN+rVV10": -1.11, "RPBE": -0.58}]}]}